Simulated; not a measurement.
{"property": "binding of a point defect to a dislocation", "host": "BAs", "host_structure": "zinc-blende", "dislocation": "30° Shockley partial", "burgers_vector": "1/6⟨112⟩, 1.95 Å long", "line": "⟨110⟩", "glide_plane": "{111}", "core": "B core", "form": "glide set, with its core atoms paired along the line", "defect": "Bi in place of As", "series": ["Substitutes for As, and its vacancy, at the 30° Shockley partial (B core) in BAs, by defect", "Bi in place of As at the dislocations of BAs, by dislocation"], "definition": "The defect's energy in the perfect crystal less that at its best place found at the core, each over the same cell without it, so that a positive value means attraction. The defect is defined by the atoms added and removed, and may take any shape. The main value has the Fermi level at the middle of each method's own gap, and on each side the charge that HSE06 makes stable there, among those found. The cores' own bands keep their filling.", "cell": "A periodic cell of 576 atoms, 13.5 Å long along the line, has two straight dislocations of opposite sign, joined by a ribbon of intrinsic stacking fault. Each lies 16 Å from the nearest other, and the cell was strained to cancel its mean stress, except along the line. The two cores are chemically unlike, and can carry opposite charges, which shifts each one's electrostatic potential. One dislocation takes the defect.", "method": "Plane-wave PAW DFT in our DFT code, at 0 K, with no vibrations or spin–orbit coupling. Every run has a cutoff of 330 eV (the middle of its fade, and below the program's default for many elements), with our DFT code's larger frozen core for As, and Gaussian smearing of 0.01 eV. r²SCAN relaxed the structures, at its own lattice. The values in HSE06 and a dielectric-dependent r²SCAN hybrid (10.7% exact exchange, which is 1/ε∞ in r²SCAN) are single points on those. Each supercell's energy follows our DFT code's search for lower electronic states, magnetic ones included. The reference is a perfect supercell of 576 atoms with the same length along the line. Forces are under 0.02 eV/Å, at the k-point (¼, ¼, ¼). Charged cells have Kumagai and Oba's correction, with r²SCAN's static permittivity (a mean of 9.4), and the two cells are aligned by the potential at the atoms farthest from the cores. A charge counts only where our own test finds its carriers bound to the defect, and not spread through the cell or along a core. A carrier that only a hybrid's own relaxation would trap is missed.", "search": "At the core the learned potential PET-MAD made 68 relaxations, from unlike sites and from random leaps. At each charge of the main search another learned potential relaxed 48 starts. DFT relaxed 16 structures: the lowest of those and some sites picked for their strain or bonding, and at other charges its own lowest and some with a bond opened. The perfect crystal was searched likewise, with 3 in DFT.", "known_errors": "This kind of calculation missed its small check against measurements. In Si, r²SCAN binds neutral O 44% and neutral B 90% more strongly than measured, and neutral Au 53% more weakly, though measurements average over sites. A weaker check of sites, mostly against images of nitride alloys, passed with 9 of 10: in eight cases in GaN, AlN and diamond (four from one experiment) r²SCAN puts the solute on the observed side of the core, as its size alone would, and in GaN it picks the dislocation that gathers more Al, but not the one that gathers more Mg. Binding energies in other hosts, and the charge levels, are unchecked. In 15 repeats, a cell with 1.8 times the atoms changed r²SCAN's binding by 0.025 eV (3%) on average, and by up to 0.08 eV (20%) for a charged dopant in GaAs. In 5, a longer line changed it by 0.016 eV (1%) on average. In 29 random cases, two searches from different seeds, one twice as wide and neither with exchanges of atoms, gave main values within 0.05 eV in 25. For a vacancy and an interstitial in SiC they differed by 0.6 and 0.7 eV (19 and 66%). In 6 cases the energy at some charge differed by over 0.1 eV, so the other charges and the levels are less sure. On 67 bindings in 14 semiconductors, r²SCAN in VASP differed by 0.024 eV (2%) on average, and at most by 0.18 eV (43%), for Cu in InP. That leaves out five in which VASP ended in another spin state, and those in which it gave no value. In 58 tests of r²SCAN, PBEsol and RPBE on small cells, these settings gave forces within 0.5% of those at 600 eV with the default cores.", "doubts": ["Some of these results are doubtful; see the notes after them."], "charge": {"at_the_core": 0, "in_the_perfect_crystal": 0}, "binding_energy_eV": {"r²SCAN": 0.65, "HSE06": 0.62, "dielectric-dependent r²SCAN hybrid": 0.64}, "agreement": "All find attraction. They span 0.03 eV, or 5% of their mean size.", "by_charge": {"+2": {"r²SCAN at the core": "leaves holes in a band", "r²SCAN in the perfect crystal": "leaves holes in a band"}, "0": {"r²SCAN at the core": "4 B at 2.30–2.33 Å, 0.0 μB", "r²SCAN in the perfect crystal": "4 B at 2.26 Å, 0.0 μB", "binding_eV": {"r²SCAN": 0.65, "HSE06": 0.62}}, "−2": {"r²SCAN at the core": "changes the other dislocation's bonds, probably by passing carriers to it", "r²SCAN in the perfect crystal": "leaves electrons in a band"}}, "charge_levels": {"about": "Transitions between the charges that count, in eV above the perfect crystal's valence edge, so with no shallow, hydrogen-like ones. HSE06 has only the charges that r²SCAN makes stable, or nearly so, in or near its gap, at the core or in the crystal. The core's are given only within the window in which the clean core stays neutral, as judged by the clean array's bands and by opening a bond to trap two carriers.", "r²SCAN": {"crystal's_gap": 1.4, "in_the_perfect_crystal": "none found", "window": [0.11, 0.7], "at_the_core": "none found", "binding_eV_with_the_Fermi_level_at_the_window's_ends": [0.65, 0.65]}, "HSE06": {"crystal's_gap": 1.84, "in_the_perfect_crystal": "none found", "window": [0.12, 1.16], "at_the_core": "none found", "binding_eV_with_the_Fermi_level_at_the_window's_ends": [0.62, 0.62]}}, "by_place": {"about": "r²SCAN's binding at each unlike place that it relaxed, with the charge 0 there and in the perfect crystal.", "columns": ["x from the core's middle (Å)", "y", "the clean site's volume (% over the crystal's)", "nearest atoms", "binding (eV)"], "rows": [[1.7, -0.4, 12.7, "4 B at 2.30–2.33 Å", 0.65], [-0.4, -3.1, 7.3, "4 B at 2.24–2.36 Å", 0.62], [-1.5, -0.4, 12.3, "4 B at 2.29–2.34 Å", 0.59], [6.9, 7.9, 0.0, "4 B at 2.26–2.27 Å", 0.0, "between the dislocations"], [-1.7, -0.4, 0.2, "4 B at 2.22–2.29 Å", -0.11], [-0.9, 5.2, -3.6, "4 B at 2.20–2.26 Å", -0.44]]}, "structures_in_r²SCAN": {"about": "Of the main states. Atoms are given in Å from the guest, with z along the line, and at the core y normal to {111}. The crystal's nearest neighbours are 2.07 Å apart. A Löwdin charge depends on its basis, and suits only a comparison of the two places.", "clean_core": {"period_ang": 6.77, "in_6.77_ang_of_line": {"rings_of_3_4_5_or_7_atoms": {"5": 3}, "atoms_without_their_four_usual_neighbours": {"B bonded to 3 As and 1 B": 2}}, "shortest_and_longest_bonds_ang": {"B–As": [2.0, 2.19], "B–B": [1.82, 1.82]}, "least_and_greatest_bond_angle_deg": [87, 130]}, "at_the_core": {"ang_from_the_core's_middle": 1.7, "side": "level with its middle", "clean_site's_Voronoi_volume_percent_over_the_crystal's": 12.7, "clean_site's_neighbours": {"B": 4}, "electron's_potential_energy_at_the_clean_site_over_the_far_atoms'_eV": 0.4, "nearest_atoms": "4 B at 2.30–2.33 Å", "ang_off_its_site": 0.11, "host_atoms_that_moved_over_0.3_bonds": 0, "Lowdin_charge_e": 0.72, "moment_added_to_the_cell_muB": 0.0, "atoms": ["Bi 0.00 0.00 0.00", "B 1.19 0.73 -1.82", "B -0.10 -2.28 -0.36", "B 1.30 0.71 1.80", "B -1.75 0.95 1.21", "As 0.92 -2.85 1.36", "As -1.62 2.86 0.44", "As 0.20 0.00 3.35", "As 1.28 2.79 -1.55", "B -1.58 0.89 2.98", "B 0.34 3.47 0.22", "As 0.24 -0.02 -3.49", "As -3.43 0.01 0.70", "As 3.13 -0.05 1.63", "As 3.07 -0.04 -1.77", "As -2.12 -2.78 -0.66", "As 1.31 2.78 1.87", "As 0.92 -2.85 -2.04", "B -0.05 -2.09 3.04"]}, "in_the_perfect_crystal": {"nearest_atoms": "4 B at 2.26 Å", "ang_off_its_site": 0.0, "host_atoms_that_moved_over_0.3_bonds": 0, "Lowdin_charge_e": 0.83, "moment_added_to_the_cell_muB": 0.0, "relaxation_volume_from_the_cell's_pressure_ang3": 11.8, "atoms": ["Bi 0.00 0.00 0.00", "B -1.07 0.76 -1.84", "B -1.07 0.76 1.84", "B 2.13 0.76 0.00", "B 0.00 -2.26 0.00", "As -0.01 0.01 -3.42", "As -0.01 0.01 3.42", "As 2.98 0.01 -1.71", "As 2.98 0.01 1.71", "As 0.99 -2.81 -1.71", "As 0.99 -2.81 1.71", "As 1.99 2.80 0.00", "As -1.97 -2.81 0.00", "As -1.00 2.80 -1.72", "As -1.00 2.80 1.72", "As -2.97 0.01 1.72", "As -2.97 0.01 -1.72"]}}, "notes_on_the_results": {"doubts": ["In r²SCAN the clean cell would itself take up charge at that Fermi level, so the neutral line isn't the true reference there."]}, "run_times": ["r²SCAN relaxation of the host alone in the dipole's cell, with a search for lower electronic states, in our DFT code (576 atoms): 33 s on one H100.", "a search of a defect's sites and shapes, with the learned potential PET-MAD, 2 runs (576 atoms): 238 to 315 s each on 16 vCPUs (AMD EPYC 9755).", "r²SCAN relaxation of the defect in the dipole's cell, with a search for lower electronic states, in our DFT code, 16 runs (576 atoms): 22 to 39 s each on one H100.", "relaxations with a learned potential, and not DFT, 6 runs (576 atoms): 3 to 11 s each on one shared H100.", "HSE06 single point of the defect in the dipole's cell, with a search for lower electronic states, in our DFT code (576 atoms): 38 s on one H100.", "HSE06 single point of the host alone in the dipole's cell, with a search for lower electronic states, in our DFT code (576 atoms): 39 s on one H100.", "r²SCAN relaxation of carriers that the clean core traps, in the dipole's cell, with a search for lower electronic states, in our DFT code, 2 runs (576 atoms): 32 to 42 s each on one H100.", "dielectric-dependent r²SCAN hybrid single point of the defect in the dipole's cell, with a search for lower electronic states, in our DFT code (576 atoms): 46 s on one H100.", "dielectric-dependent r²SCAN hybrid single point of the host alone in the dipole's cell, with a search for lower electronic states, in our DFT code (576 atoms): 48 s on one H100.", "r²SCAN relaxation of the host alone in the perfect supercell, with a search for lower electronic states, in our DFT code (576 atoms): 20 s on one H100.", "r²SCAN relaxation of the defect in the perfect supercell, with a search for lower electronic states, in our DFT code, 3 runs (576 atoms): 23 to 27 s each on one H100.", "HSE06 single point of the defect in the perfect supercell, with a search for lower electronic states, in our DFT code (576 atoms): 38 s on one H100.", "HSE06 single point of the host alone in the perfect supercell, with a search for lower electronic states, in our DFT code (576 atoms): 38 s on one H100.", "dielectric-dependent r²SCAN hybrid single point of the defect in the perfect supercell, with a search for lower electronic states, in our DFT code (576 atoms): 49 s on one H100.", "dielectric-dependent r²SCAN hybrid single point of the host alone in the perfect supercell, with a search for lower electronic states, in our DFT code (576 atoms): 47 s on one H100."]}